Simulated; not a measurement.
{"formula": "Y5Co2Bi", "space_group": "I4/mcm", "property": "Bader charges", "method": {"name": "r²SCAN, with Bader's analysis of the density", "program": "our DFT code", "known_error": "In our tests on over 100 crystals, our DFT code's and VASP's mean charges of an element differed by 0.01 e in the median, and by about 0.3 e at most, in perchlorates, where our DFT code's match a calculation with all the electrons."}, "notes": ["Sites are numbered by element in the order of the structure's list, and are given only where an element's atoms differ by 0.05 e or more.", "A Bader charge is not an oxidation state: in a salt it's usually smaller, and in an alloy it also counts how the atoms share the space.", "Our own script averages the atoms' charges, and gives any maximum of the density on a bond between two like atoms of a non-metal or metalloid to those atoms.", "Electrons between the atoms, as in an electride, count as an atom's unless the density has a maximum there.", "The values leave out spin–orbit coupling.", "The remaining notes are on the crystal's structure and ground state.", "r²SCAN puts the magnetic metals Cr, Fe and Co too low in energy beside many of their compounds, so one that has been made can seem unstable, most of all where that element is among its competing phases.", "r²SCAN can give a metal moments that are too large, or that the real one lacks, and can choose the wrong order."], "caution": "The crystal's structure or ground state is in some doubt; see the notes after the results.", "values": {"mean_charges_e": {"Y": 1.27, "Co": -2.15, "Bi": -2.05}, "charges_of_unlike_sites_e": {"Y1": 1.32, "Y2": 1.26}, "mean_basin_volumes_Å3": {"Y": 19.8, "Co": 29.5, "Bi": 44.3}}, "structure": {"cell": {"a": 7.806, "c": 13.296}, "sites": [["Y", "4c", 0, 0, 0], ["Y", "16l", 0.1542, 0.6542, 0.1333], ["Co", "8h", 0.3649, 0.8649, 0], ["Bi", "4a", 0, 0, 0.25]], "relaxed_in": "r²SCAN", "starting_structure": "a calculated one, made by putting other elements into a structure from the Materials Project or the Crystallography Open Database and relaxing it with the learned potential PET-OMat"}, "ground_state": {"method": "r²SCAN", "program": "our DFT code", "energy_above_hull_meV_per_atom": 55, "magnetic_order": "antiferromagnetic"}, "notes_on_the_results": {"notes": ["The remaining notes are on the crystal's structure and ground state.", "In its magnetic order, a distortion shifts atoms by up to 0.02 Å, which is averaged out in the structure that is given."]}, "run_times": {"this_property": ["Our DFT code, r²SCAN single point with Bader charges (32 atoms, 128 k-points, spin-polarised): 4.5 min on 16 vCPUs (AMD EPYC)."]}}